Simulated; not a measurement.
{"formula": "MnCu6Au12", "space_group": "R-3", "property": "electric field gradients and quadrupole couplings", "method": {"name": "r²SCAN", "program": "dft", "known_error": "These runs use the DFT code's usual PAW data, as the ground state did."}, "notes": ["The gradients are for atoms at rest. Vzz is the tensor's principal value of largest size. A coupling is the size of eQVzz/h, for the isotope's tabulated quadrupole moment Q (Stone, IAEA, INDC(NDS)-0833, 2021). A site's number counts its element's sites in the structure's order.", "Spin–orbit coupling is left out, which can move the gradients at and beside Au. In our tests it moved some heavy elements' by next to nothing, and Bi's in Bi₂Se₃ by over half.", "The gradients are those of the magnetic state, whose order, uneven filling of the orbitals or slight distortion can give a site a gradient or an asymmetry that the structure's symmetry forbids. Where it makes a site's atoms differ, the largest is given. An NQR line leaves out the hyperfine field of that order, which would split it.", "The remaining notes are on the crystal's structure and ground state.", "r²SCAN can give a metal moments that are too large, or that the real one lacks, and can choose the wrong order."], "caution": "Some of these results are doubtful; see the notes after them.", "structure": {"cell": {"a": 12.241, "c": 6.873}, "sites": [["Mn", "3a", 0, 0, 0], ["Cu", "18f", 0.0332, 0.283, 0.3288], ["Au", "18f", 0.0049, 0.1389, 0.6633], ["Au", "18f", 0.065, 0.5585, 0.6705]], "relaxed_in": "r²SCAN", "starting_structure": "a calculated one from the Alexandria database"}, "values": {"sites": {"Mn": {"Vzz_1e21_V_per_m2": 0.59, "asymmetry": 0.12, "isotope": "55Mn", "quadrupole_coupling_size_MHz": 4.68, "highest_NQR_line_MHz": 1.4}, "Cu": {"Vzz_1e21_V_per_m2": null}, "Au1": {"Vzz_1e21_V_per_m2": -8.08, "asymmetry": 0.97, "isotope": "197Au", "quadrupole_coupling_size_MHz": 107, "highest_NQR_line_MHz": 61.2}, "Au2": {"Vzz_1e21_V_per_m2": -6.73, "asymmetry": 0.68, "Vzz_axis": "towards a neighbouring Au", "isotope": "197Au", "quadrupole_coupling_size_MHz": 89.0, "highest_NQR_line_MHz": 47.8}}}, "ground_state": {"method": "r²SCAN", "program": "dft", "energy_above_hull_meV_per_atom": 27, "magnetic_order": "antiferromagnetic"}, "notes_on_the_results": {"notes": ["In 10²¹ V/m², Vzz comes out as +0.63 (asymmetry 0.60) at Cu. That isn't given as a value, since it changes much with the k-points.", "At Au1, a coarser mesh of k-points changes the gradient by 9%.", "At Au2, a coarser mesh of k-points changes the gradient by 10%.", "By Löwdin's projections in the DFT code, Au1's d orbitals hold 9.75 electrons, and dxy + dx²−y² − (dxz + dyz)/2 − dz² is +0.01, with z along the axis of Vzz; Au2's d orbitals hold 9.75 electrons, and dxy + dx²−y² − (dxz + dyz)/2 − dz² is +0.02, with z along the axis of Vzz. These counts move charge from anions to cations, so they compare only between sites with like neighbours, and to about 0.03 electron. A positive imbalance makes Vzz more positive, but uneven p orbitals, which aren't counted, often outweigh it.", "The gradient at Au1 and Au2 is less sure than the known error says. Those of linear gold(I) were 11 to 38% too small, and those of square-planar gold(III) up to 1.9 mm/s off, most of all where the measured one is near zero.", "At Mn, a coarser mesh of k-points may change the gradient by up to a quarter, or by 0.04 × 10²¹ V/m² where it is small.", "Where the asymmetry is near 1, Vzz's sign and axis say little.", "The remaining notes are on the crystal's structure and ground state.", "A non-collinear magnetic order, of which none was calculated, is likely to be lower."]}, "run_times": {"this_property": ["r²SCAN single point with electric field gradients (38 atoms, 196 k-points, spin-polarised): 5.0 min on 60 vCPUs (Intel Xeon).", "r²SCAN single point with electric field gradients on a coarser k-mesh as a check, 3 runs (38 atoms, 90 k-points, spin-polarised): 2.4 to 3.6 min each on 16 vCPUs (Intel Xeon), summing to 8.8 min.", "r²SCAN search for the lowest filling of the orbitals with electric field gradients on a coarser k-mesh as a check (38 atoms, 90 k-points, spin-polarised): 6.2 min on 16 vCPUs (Intel Xeon).", "r²SCAN single point (38 atoms, 160 k-points, spin-polarised): 31 min on 16 vCPUs (Intel Xeon).", "Together these used 17 vCPU-hours."]}}